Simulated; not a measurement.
{"material": "amorphous Ta₀.₇Zr₀.₃O₂.₃₅ on Si", "family": "amorphous insulators on silicon, germanium and other cubic channels", "design": {"channel": "Si", "host": "Ta", "guest": "Zr", "share": 0.3, "nitrogen": 0}, "what": "one periodic stack of amorphous Ta₀.₇Zr₀.₃O₂.₃₅ and Si(001), with two interfaces", "formula": "Ta24Zr10O96Si88", "method": "A stack is periodic, with two abrupt interfaces on Si(001), and has no native oxide, interlayer, hydrogen or fixed charge. The insulator has just enough extra anions to take the electrons of the faces' cut bonds. The insulator was melted and quenched between the faces by the learned potential PET-MAD, with every mass set to 25 u, under restraints that keep the channel whole, its back bonds free of anions, the anions apart and the film unpolarised. Then r²SCAN relaxed it for up to about eight steps at one k-point, with the channel's inner planes held, and lined up the two sides by the potentials at their atoms. The insulator's edges are medians over 6 cells of the glass alone, which PET-MAD quenched and r²SCAN relaxed. They are from PBE0 with 1/ε∞ of exact exchange, in one snapshot of PET-MAD's zero-point and 300 K vibrations. The channel's edges are HSE06's at r²SCAN's lattice, with the valence edge raised as spin–orbit coupling raises r²SCAN's. The code is our DFT code, but for the channel's lattice and spin–orbit shift and the glass's ε∞, which are VASP's.", "check_against_measurements": {"summary": "This method failed its check, against internal photoemission from one group on 12 channels and photoemission from seven groups on silicon. Between channels, a change in the insulator's conduction edge over the channel's valence edge was 0.68 eV off (root mean square), where 0.5 was allowed and predicting no change gives 0.70. A change of insulator was 0.69 eV off for electrons, against 0.64, and 0.87 for holes, against 0.92. Without silica, both were about twice as far off as predicting no change. Against internal photoemission, the conduction edges of insulators other than silica lay 0.5 eV too low on silicon, on average, and 0.5 eV too high on germanium. Barriers for holes were 0.7 eV too high on average, and Al₂O₃'s and HfO₂'s on silicon 0.9 to 2.3 eV too high. Nine of the alloy channels weren't compared, SiGe among them. The channel's gap, which the barrier for electrons subtracts, is unchecked, as are the density, the permittivity and the bonds.", "properties": {}}, "caveats": ["The potential feels no long-range field, and it sets where the ions near the interface end up, and so the interface's dipole. Melting eight pairs again in r²SCAN moved their mean barriers by up to 0.7 eV, and the standard errors leave that out.", "A stack has a gap if r²SCAN gives it over 0.3 eV at its one k-point. The others are averaged in, and the mean is unsound if they are the majority.", "By our own rule, a cell is partly crystallised if its cations' strongest Bragg peak is over half a perfect crystal's. Glassy ones have 0.15 to 0.4 of it, and some lie between.", "The hybrid's gaps of these glasses can miss those of real films by about 2 eV either way. Silica's is 9.9 eV against a measured 8.9 (Afanas'ev and Stesmans, 2000)."], "against_photoemission": "This very pair wasn't compared. In the check's Ta₂O₅ on Si, the barrier for holes is 0.53 eV above one group's measured value. This design may miss by another amount.", "this_stack": {"electron_barrier_ev": 1.305, "hole_barrier_ev": 3.115, "r2scan_gap_at_one_k_point_ev": 1.195}, "mean_of_all_stacks": {"electron_barrier_ev": 0.615, "hole_barrier_ev": 3.812, "percent_with_a_gap": 100.0}, "partly_crystallised": false, "strongest_bragg_peak_of_the_cations": 0.362, "mean_atom_of_the_channel_faces": {"bonds_to_insulator_anions": 2.0, "bonds_to_insulator_cations": 0.0, "bonds_along_the_face": 0.0, "share_with_under_four_bonds": 0.0}, "largest_force_left_ev_angstrom": 0.088, "quench_ps": 13.8, "structure_from_learned_potential": {"lattice_angstrom": [[10.88, 0.0, 0.0], [0.0, 10.88, 0.0], [0.0, 0.0, 31.844]], "sites_fractional": [["Si", 0.0145, 0.006, 0.4291], ["Si", 0.2067, 0.2289, 0.432], ["Si", 0.978, 0.4765, 0.4243], ["Si", 0.2784, 0.7847, 0.419], ["Si", 0.4846, 0.9845, 0.4279], ["Si", 0.7681, 0.2728, 0.4289], ["Si", 0.5149, 0.5362, 0.4305], ["Si", 0.7339, 0.7361, 0.4278], ["Si", 0.1194, 0.369, 0.3832], ["Si", 0.3702, 0.1327, 0.3899], ["Si", 0.1254, 0.8836, 0.3811], ["Si", 0.3778, 0.6282, 0.3825], ["Si", 0.6193, 0.3802, 0.3888], ["Si", 0.8725, 0.1228, 0.3873], ["Si", 0.6265, 0.8782, 0.3848], ["Si", 0.8748, 0.6274, 0.385], ["Si", 0.9954, 0.2448, 0.3414], ["Si", 0.2546, 0.0087, 0.3416], ["Si", 0.0008, 0.7502, 0.3419], ["Si", 0.2488, 0.4983, 0.3426], ["Si", 0.4979, 0.2524, 0.3449], ["Si", 0.7506, 0.0019, 0.3426], ["Si", 0.5042, 0.7522, 0.3408], ["Si", 0.7474, 0.5002, 0.343], ["Si", 0.125, 0.125, 0.2989], ["Si", 0.375, 0.375, 0.2989], ["Si", 0.125, 0.625, 0.2989], ["Si", 0.375, 0.875, 0.2989], ["Si", 0.625, 0.125, 0.2989], ["Si", 0.875, 0.375, 0.2989], ["Si", 0.625, 0.625, 0.2989], ["Si", 0.875, 0.875, 0.2989], ["Si", 0.0, 0.0, 0.2562], ["Si", 0.25, 0.25, 0.2562], ["Si", 0.0, 0.5, 0.2562], ["Si", 0.25, 0.75, 0.2562], ["Si", 0.5, 0.0, 0.2562], ["Si", 0.75, 0.25, 0.2562], ["Si", 0.5, 0.5, 0.2562], ["Si", 0.75, 0.75, 0.2562], ["Si", 0.125, 0.375, 0.2135], ["Si", 0.375, 0.125, 0.2135], ["Si", 0.125, 0.875, 0.2135], ["Si", 0.375, 0.625, 0.2135], ["Si", 0.625, 0.375, 0.2135], ["Si", 0.875, 0.125, 0.2135], ["Si", 0.625, 0.875, 0.2135], ["Si", 0.875, 0.625, 0.2135], ["Si", 0.0, 0.25, 0.1708], ["Si", 0.25, 0.0, 0.1708], ["Si", 0.0, 0.75, 0.1708], ["Si", 0.25, 0.5, 0.1708], ["Si", 0.5, 0.25, 0.1708], ["Si", 0.75, 0.0, 0.1708], ["Si", 0.5, 0.75, 0.1708], ["Si", 0.75, 0.5, 0.1708], ["Si", 0.125, 0.125, 0.1281], ["Si", 0.375, 0.375, 0.1281], ["Si", 0.125, 0.625, 0.1281], ["Si", 0.375, 0.875, 0.1281], ["Si", 0.625, 0.125, 0.1281], ["Si", 0.875, 0.375, 0.1281], ["Si", 0.625, 0.625, 0.1281], ["Si", 0.875, 0.875, 0.1281], ["Si", 0.996, 0.0011, 0.0856], ["Si", 0.2534, 0.2502, 0.085], ["Si", 0.0004, 0.4966, 0.0854], ["Si", 0.2535, 0.7505, 0.0854], ["Si", 0.4988, 0.9979, 0.0854], ["Si", 0.7528, 0.2513, 0.0842], ["Si", 0.5017, 0.4967, 0.0844], ["Si", 0.7504, 0.7524, 0.0855], ["Si", 0.1256, 0.3708, 0.0422], ["Si", 0.378, 0.124, 0.042], ["Si", 0.1221, 0.8747, 0.045], ["Si", 0.3825, 0.6281, 0.0423], ["Si", 0.6288, 0.3744, 0.0401], ["Si", 0.8791, 0.1282, 0.0405], ["Si", 0.6229, 0.8742, 0.0424], ["Si", 0.8769, 0.6259, 0.0443], ["Si", 0.0272, 0.2285, 0.996], ["Si", 0.2263, 0.0174, 0.0039], ["Si", 0.0237, 0.7268, 0.0024], ["Si", 0.2326, 0.5218, 0.005], ["Si", 0.5284, 0.2208, 0.9991], ["Si", 0.7339, 0.0151, 0.0017], ["Si", 0.5275, 0.7276, 0.9972], ["Si", 0.7395, 0.5236, 0.0001], ["O", 0.2516, 0.2382, 0.561], ["O", 0.9206, 0.8043, 0.6396], ["O", 0.4999, 0.2132, 0.5334], ["O", 0.129, 0.6239, 0.9899], ["Ta", 0.3046, 0.8982, 0.9078], ["O", 0.7155, 0.4944, 0.5136], ["O", 0.2586, 0.2241, 0.7246], ["O", 0.7681, 0.8729, 0.7232], ["O", 0.8782, 0.1218, 0.6794], ["O", 0.3148, 0.4834, 0.8656], ["O", 0.9164, 0.9997, 0.8914], ["O", 0.7244, 0.619, 0.6532], ["Ta", 0.6088, 0.3, 0.7699], ["O", 0.0361, 0.1047, 0.8247], ["Ta", 0.5596, 0.8639, 0.5974], ["O", 0.9918, 0.7045, 0.5222], ["Ta", 0.5628, 0.5753, 0.5282], ["O", 0.0064, 0.9325, 0.5534], ["O", 0.7984, 0.6695, 0.7926], ["Ta", 0.6042, 0.2102, 0.9072], ["O", 0.9264, 0.3978, 0.676], ["Ta", 0.8181, 0.3716, 0.5391], ["O", 0.4585, 0.8525, 0.7176], ["O", 0.6985, 0.4068, 0.7213], ["Ta", 0.0155, 0.9343, 0.8442], ["O", 0.4807, 0.7724, 0.9511], ["O", 0.1857, 0.3251, 0.7994], ["O", 0.4661, 0.5252, 0.4792], ["O", 0.5531, 0.0375, 0.4693], ["O", 0.1622, 0.9261, 0.8774], ["O", 0.7792, 0.7769, 0.474], ["O", 0.5292, 0.3084, 0.8687], ["O", 0.1149, 0.1128, 0.4413], ["O", 0.0324, 0.6059, 0.6391], ["O", 0.9672, 0.9313, 0.4695], ["O", 0.4077, 0.2359, 0.6314], ["O", 0.2497, 0.7112, 0.9093], ["Ta", 0.8967, 0.3977, 0.9127], ["O", 0.3019, 0.1146, 0.8112], ["O", 0.863, 0.9301, 0.8071], ["O", 0.2222, 0.4515, 0.6726], ["Zr", 0.401, 0.1322, 0.5794], ["O", 0.9716, 0.7752, 0.9577], ["O", 0.5124, 0.6409, 0.8291], ["Ta", 0.3645, 0.8679, 0.6708], ["O", 0.6373, 0.6273, 0.9855], ["O", 0.5121, 0.4872, 0.5695], ["O", 0.954, 0.3395, 0.853], ["O", 0.1294, 0.1207, 0.9863], ["Zr", 0.8498, 0.5064, 0.818], ["O", 0.5506, 0.0041, 0.5585], ["O", 0.8023, 0.7583, 0.5647], ["O", 0.0177, 0.1905, 0.7454], ["O", 0.3656, 0.0489, 0.8904], ["O", 0.4839, 0.4826, 0.6748], ["O", 0.605, 0.0666, 0.8775], ["Zr", 0.4553, 0.0147, 0.8338], ["Ta", 0.0774, 0.7579, 0.6708], ["Ta", 0.1531, 0.3426, 0.5328], ["Ta", 0.8711, 0.8582, 0.5183], ["Ta", 0.8686, 0.8517, 0.9167], ["Zr", 0.4461, 0.7543, 0.7746], ["O", 0.9841, 0.2878, 0.9521], ["O", 0.7879, 0.9435, 0.9618], ["O", 0.5166, 0.171, 0.7966], ["Ta", 0.626, 0.5472, 0.6954], ["O", 0.4894, 0.2601, 0.9518], ["O", 0.0334, 0.5692, 0.8097], ["O", 0.9598, 0.7826, 0.8707], ["Ta", 0.0282, 0.2643, 0.8047], ["O", 0.2064, 0.72, 0.4574], ["O", 0.276, 0.0059, 0.5561], ["O", 0.4406, 0.8416, 0.873], ["O", 0.6253, 0.6361, 0.4375], ["O", 0.6936, 0.9107, 0.6304], ["Ta", 0.1161, 0.68, 0.7766], ["Ta", 0.6342, 0.1177, 0.5163], ["Ta", 0.3372, 0.2448, 0.778], ["O", 0.4332, 0.9763, 0.6235], ["O", 0.0895, 0.4008, 0.5884], ["Zr", 0.5569, 0.7139, 0.8947], ["O", 0.3803, 0.8791, 0.4394], ["O", 0.7675, 0.9936, 0.5234], ["O", 0.7212, 0.2265, 0.4748], ["O", 0.6001, 0.8713, 0.8006], ["O", 0.2842, 0.6525, 0.7741], ["O", 0.4257, 0.3938, 0.7959], ["Zr", 0.3659, 0.3336, 0.6786], ["O", 0.2804, 0.9376, 0.9651], ["O", 0.6627, 0.4238, 0.8103], ["O", 0.872, 0.3786, 0.4399], ["O", 0.636, 0.1195, 0.9824], ["O", 0.2852, 0.4761, 0.9587], ["O", 0.7229, 0.7792, 0.8973], ["O", 0.2448, 0.746, 0.6878], ["O", 0.2294, 0.7497, 0.54], ["O", 0.7321, 0.193, 0.7555], ["O", 0.0563, 0.4967, 0.9087], ["Zr", 0.8638, 0.2737, 0.7174], ["O", 0.7354, 0.2341, 0.5558], ["Ta", 0.1657, 0.886, 0.5671], ["O", 0.8487, 0.4693, 0.5851], ["O", 0.4783, 0.2873, 0.7289], ["Ta", 0.7546, 0.831, 0.7802], ["O", 0.5572, 0.7385, 0.552], ["O", 0.9057, 0.3701, 0.7748], ["O", 0.0923, 0.835, 0.7982], ["O", 0.0472, 0.5264, 0.4658], ["O", 0.7628, 0.2745, 0.9097], ["Ta", 0.1351, 0.6389, 0.5025], ["Ta", 0.2191, 0.5457, 0.9093], ["O", 0.5391, 0.5339, 0.9007], ["Zr", 0.8362, 0.9445, 0.6718], ["O", 0.2152, 0.2958, 0.4772], ["Ta", 0.4884, 0.4741, 0.8469], ["O", 0.3661, 0.8936, 0.798], ["O", 0.0344, 0.6819, 0.7241], ["O", 0.1726, 0.849, 0.624], ["O", 0.2164, 0.5035, 0.528], ["O", 0.4687, 0.7601, 0.634], ["O", 0.0289, 0.926, 0.6927], ["O", 0.8175, 0.4744, 0.9603], ["O", 0.1115, 0.2349, 0.6543], ["O", 0.2665, 0.0074, 0.6852], ["Ta", 0.0766, 0.4088, 0.6457], ["O", 0.9765, 0.3198, 0.5216], ["Zr", 0.1162, 0.1038, 0.6969], ["Zr", 0.8552, 0.6462, 0.61], ["O", 0.8168, 0.5185, 0.878], ["O", 0.5873, 0.6513, 0.7383]]}, "structure_after_r2scan": {"lattice_angstrom": [[10.88, 0.0, 0.0], [0.0, 10.88, 0.0], [0.0, 0.0, 31.844]], "sites_fractional": [["Si", 0.0158, 0.0039, 0.4277], ["Si", 0.2074, 0.2246, 0.4297], ["Si", 0.9726, 0.4802, 0.4237], ["Si", 0.2734, 0.7822, 0.4213], ["Si", 0.48, 0.981, 0.4267], ["Si", 0.7666, 0.2754, 0.4281], ["Si", 0.5126, 0.536, 0.4285], ["Si", 0.7318, 0.7318, 0.4272], ["Si", 0.1181, 0.3705, 0.3844], ["Si", 0.3689, 0.13, 0.3888], ["Si", 0.1256, 0.8809, 0.3811], ["Si", 0.3741, 0.6298, 0.3829], ["Si", 0.6168, 0.3794, 0.3883], ["Si", 0.8708, 0.1221, 0.3882], ["Si", 0.6245, 0.876, 0.3853], ["Si", 0.8717, 0.6277, 0.3836], ["Si", 0.9947, 0.245, 0.3418], ["Si", 0.253, 0.0061, 0.3411], ["Si", 0.0004, 0.7497, 0.3413], ["Si", 0.2477, 0.498, 0.3426], ["Si", 0.4972, 0.2506, 0.3441], ["Si", 0.7493, 0.0008, 0.3427], ["Si", 0.5025, 0.7512, 0.3408], ["Si", 0.746, 0.4986, 0.3422], ["Si", 0.125, 0.125, 0.2989], ["Si", 0.375, 0.375, 0.2989], ["Si", 0.125, 0.625, 0.2989], ["Si", 0.375, 0.875, 0.2989], ["Si", 0.625, 0.125, 0.2989], ["Si", 0.875, 0.375, 0.2989], ["Si", 0.625, 0.625, 0.2989], ["Si", 0.875, 0.875, 0.2989], ["Si", 0.0, 0.0, 0.2562], ["Si", 0.25, 0.25, 0.2562], ["Si", 0.0, 0.5, 0.2562], ["Si", 0.25, 0.75, 0.2562], ["Si", 0.5, 0.0, 0.2562], ["Si", 0.75, 0.25, 0.2562], ["Si", 0.5, 0.5, 0.2562], ["Si", 0.75, 0.75, 0.2562], ["Si", 0.125, 0.375, 0.2135], ["Si", 0.375, 0.125, 0.2135], ["Si", 0.125, 0.875, 0.2135], ["Si", 0.375, 0.625, 0.2135], ["Si", 0.625, 0.375, 0.2135], ["Si", 0.875, 0.125, 0.2135], ["Si", 0.625, 0.875, 0.2135], ["Si", 0.875, 0.625, 0.2135], ["Si", 0.0, 0.25, 0.1708], ["Si", 0.25, 0.0, 0.1708], ["Si", 0.0, 0.75, 0.1708], ["Si", 0.25, 0.5, 0.1708], ["Si", 0.5, 0.25, 0.1708], ["Si", 0.75, 0.0, 0.1708], ["Si", 0.5, 0.75, 0.1708], ["Si", 0.75, 0.5, 0.1708], ["Si", 0.125, 0.125, 0.1281], ["Si", 0.375, 0.375, 0.1281], ["Si", 0.125, 0.625, 0.1281], ["Si", 0.375, 0.875, 0.1281], ["Si", 0.625, 0.125, 0.1281], ["Si", 0.875, 0.375, 0.1281], ["Si", 0.625, 0.625, 0.1281], ["Si", 0.875, 0.875, 0.1281], ["Si", 0.0002, 0.9988, 0.0847], ["Si", 0.2533, 0.2497, 0.0843], ["Si", 0.0014, 0.4966, 0.0855], ["Si", 0.2529, 0.7505, 0.085], ["Si", 0.4988, 0.9977, 0.0852], ["Si", 0.7539, 0.2489, 0.0843], ["Si", 0.503, 0.4941, 0.0847], ["Si", 0.754, 0.7488, 0.086], ["Si", 0.124, 0.3716, 0.0415], ["Si", 0.3777, 0.1231, 0.0404], ["Si", 0.1264, 0.8746, 0.0417], ["Si", 0.3813, 0.6243, 0.0431], ["Si", 0.6296, 0.3712, 0.0399], ["Si", 0.8804, 0.1254, 0.0405], ["Si", 0.6261, 0.8709, 0.0443], ["Si", 0.8802, 0.6244, 0.0431], ["Si", 0.0231, 0.2307, 0.9959], ["Si", 0.2271, 0.0219, 1.0], ["Si", 0.0241, 0.7272, 0.0001], ["Si", 0.2326, 0.5211, 0.004], ["Si", 0.5318, 0.2169, 0.9987], ["Si", 0.7363, 0.0088, 0.0028], ["Si", 0.5303, 0.7233, 0.0012], ["Si", 0.7407, 0.5192, 0.0004], ["O", 0.2466, 0.2328, 0.5606], ["O", 0.9272, 0.8035, 0.6326], ["O", 0.4951, 0.2117, 0.5303], ["O", 0.133, 0.6269, 0.9857], ["Ta", 0.2821, 0.9161, 0.8991], ["O", 0.6956, 0.4831, 0.5125], ["O", 0.2639, 0.2429, 0.7152], ["O", 0.7764, 0.8666, 0.7152], ["O", 0.899, 0.1228, 0.6758], ["O", 0.2689, 0.4922, 0.8628], ["O", 0.8816, 0.9858, 0.8847], ["O", 0.7458, 0.612, 0.6451], ["Ta", 0.6168, 0.2993, 0.7645], ["O", 0.0137, 0.0941, 0.8203], ["Ta", 0.5725, 0.8566, 0.5943], ["O", 0.9865, 0.6893, 0.5362], ["Ta", 0.5446, 0.5634, 0.5264], ["O", 0.0072, 0.9325, 0.5504], ["O", 0.7993, 0.6576, 0.7875], ["Ta", 0.595, 0.2246, 0.901], ["O", 0.9408, 0.4007, 0.6741], ["Ta", 0.8131, 0.36, 0.5315], ["O", 0.4426, 0.8559, 0.7171], ["O", 0.7089, 0.4167, 0.7155], ["Ta", 0.9842, 0.9213, 0.8389], ["O", 0.4803, 0.7735, 0.9565], ["O", 0.1938, 0.3023, 0.7986], ["O", 0.4537, 0.5189, 0.4758], ["O", 0.5543, 0.041, 0.4666], ["O", 0.1295, 0.9291, 0.8746], ["O", 0.7868, 0.7704, 0.4728], ["O", 0.5213, 0.3352, 0.866], ["O", 0.1153, 0.1102, 0.4412], ["O", 0.0393, 0.6058, 0.6325], ["O", 0.9733, 0.9242, 0.468], ["O", 0.4205, 0.2293, 0.628], ["O", 0.2457, 0.7267, 0.9064], ["Ta", 0.8924, 0.3964, 0.9109], ["O", 0.3173, 0.089, 0.7859], ["O", 0.8447, 0.9071, 0.799], ["O", 0.234, 0.4551, 0.6631], ["Zr", 0.4008, 0.127, 0.5761], ["O", 0.97, 0.7729, 0.9553], ["O", 0.4925, 0.6369, 0.8262], ["Ta", 0.3646, 0.8657, 0.6664], ["O", 0.6362, 0.6218, 0.9872], ["O", 0.4836, 0.4751, 0.5661], ["O", 0.9627, 0.3364, 0.8525], ["O", 0.1267, 0.1253, 0.9854], ["Zr", 0.8505, 0.4987, 0.8151], ["O", 0.5599, 0.0035, 0.5561], ["O", 0.7818, 0.7772, 0.5631], ["O", 0.031, 0.1893, 0.7415], ["O", 0.3333, 0.0602, 0.8719], ["O", 0.5008, 0.4926, 0.6698], ["O", 0.5835, 0.0799, 0.8728], ["Zr", 0.4525, 0.0105, 0.8256], ["Ta", 0.0801, 0.7565, 0.6648], ["Ta", 0.1519, 0.334, 0.5292], ["Ta", 0.8697, 0.8624, 0.5163], ["Ta", 0.8539, 0.8407, 0.9156], ["Zr", 0.4368, 0.7474, 0.7708], ["O", 0.9786, 0.2878, 0.9514], ["O", 0.786, 0.9376, 0.9619], ["O", 0.5214, 0.1799, 0.7939], ["Ta", 0.644, 0.5586, 0.6892], ["O", 0.4955, 0.2534, 0.9501], ["O", 0.0337, 0.5594, 0.8035], ["O", 0.9423, 0.7706, 0.8681], ["Ta", 0.0305, 0.255, 0.8034], ["O", 0.1948, 0.7161, 0.4584], ["O", 0.2782, 0.0045, 0.5487], ["O", 0.4407, 0.8604, 0.8763], ["O", 0.6226, 0.6344, 0.4394], ["O", 0.7007, 0.9248, 0.6268], ["Ta", 0.1095, 0.6759, 0.7715], ["Ta", 0.6312, 0.1178, 0.5143], ["Ta", 0.3417, 0.2463, 0.769], ["O", 0.4308, 0.9613, 0.6155], ["O", 0.0876, 0.4051, 0.5829], ["Zr", 0.5337, 0.7193, 0.8995], ["O", 0.3762, 0.8777, 0.4416], ["O", 0.7722, 0.9985, 0.5174], ["O", 0.7249, 0.2369, 0.4762], ["O", 0.5904, 0.8668, 0.793], ["O", 0.2767, 0.6449, 0.767], ["O", 0.4191, 0.3975, 0.7942], ["Zr", 0.3808, 0.3448, 0.671], ["O", 0.2772, 0.9621, 0.9559], ["O", 0.6843, 0.4108, 0.8025], ["O", 0.8674, 0.3827, 0.4406], ["O", 0.6367, 0.1127, 0.9864], ["O", 0.2795, 0.4768, 0.9568], ["O", 0.7089, 0.7606, 0.901], ["O", 0.2496, 0.7383, 0.6805], ["O", 0.2293, 0.7462, 0.538], ["O", 0.7332, 0.1913, 0.7455], ["O", 0.0414, 0.5096, 0.9108], ["Zr", 0.8758, 0.2744, 0.7138], ["O", 0.7341, 0.2297, 0.5552], ["Ta", 0.1686, 0.8869, 0.5627], ["O", 0.8506, 0.4669, 0.5752], ["O", 0.4809, 0.3006, 0.7248], ["Ta", 0.7376, 0.8088, 0.7692], ["O", 0.5471, 0.7275, 0.5515], ["O", 0.9133, 0.3586, 0.7727], ["O", 0.0821, 0.8261, 0.7961], ["O", 0.0254, 0.5364, 0.4675], ["O", 0.7579, 0.2735, 0.9056], ["Ta", 0.1252, 0.6339, 0.5047], ["Ta", 0.2019, 0.5625, 0.9122], ["O", 0.4827, 0.546, 0.9019], ["Zr", 0.8464, 0.9465, 0.6655], ["O", 0.2227, 0.2908, 0.4753], ["Ta", 0.4379, 0.4844, 0.8468], ["O", 0.3541, 0.8662, 0.8032], ["O", 0.0341, 0.683, 0.7179], ["O", 0.1811, 0.853, 0.6196], ["O", 0.2142, 0.4985, 0.5231], ["O", 0.4976, 0.7633, 0.6379], ["O", 0.0379, 0.9246, 0.6864], ["O", 0.8104, 0.4718, 0.9583], ["O", 0.1167, 0.2356, 0.6472], ["O", 0.2728, 0.0105, 0.6794], ["Ta", 0.084, 0.4094, 0.6401], ["O", 0.9782, 0.3051, 0.5184], ["Zr", 0.1204, 0.107, 0.691], ["Zr", 0.8711, 0.647, 0.5972], ["O", 0.8102, 0.5109, 0.8748], ["O", 0.6091, 0.6703, 0.7331]]}, "definitions": "The barrier for holes is the channel's valence edge less the insulator's, and that for electrons is the insulator's conduction edge less the channel's. By our own rule, the glass's valence edge passes over one filled level for every 20 anions, which in oxides usually puts it 0.2 to 0.7 eV under the highest, and with nitrogen can put it further. Its conduction edge passes over up to as many empty levels that are spread over fewer than ten atoms.", "run_times": ["r²SCAN and HSE06 on the channel's crystal in our DFT code (8 atoms): 26 s on 16 vCPUs (Intel Xeon).", "melt, quench and vibrations of the glass with PET-MAD, 6 runs (97 atoms): 1,960 to 2,048 s each on 4 vCPUs (AMD EPYC).", "r²SCAN relaxation of the glass in our DFT code, 6 runs (97 atoms): 258 to 1,275 s each on 16 vCPUs (AMD EPYC, Intel Xeon).", "levels of the glass in our DFT code, once with HSE06 and twice with dielectric-dependent PBE0, 6 runs (97 atoms): 197 to 772 s each on 16 vCPUs (AMD EPYC, Intel Xeon).", "melt and quench of the insulator on the channel with PET-MAD, 10 runs (218 atoms): 701 to 1,344 s each on 16 vCPUs (AMD EPYC, Intel Xeon).", "r²SCAN relaxation of the stack in our DFT code, 10 runs (218 atoms): 162 to 527 s each on 16 vCPUs (AMD EPYC, Intel Xeon)."]}